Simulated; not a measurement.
{"material": "ZrO2 with Eu on 6.25% of the cation sites and compensating vacancies on 1.56% of the O sites, stress-free", "series": ["ZrO2 with 2 X on cation sites and 1 anion vacancy, in a cell of 32 formula units, stress-free: the element X changes", "Fluorite oxides with 2 Eu on cation sites and 1 anion vacancy, in a cell of 32 formula units, stress-free: the host changes", "ZrO2 with 2n Eu on cation sites and n anion vacancies, in a cell of 32 formula units, stress-free: the number n changes"], "method": "Plane-wave PAW DFT in our DFT code, with static nuclei, in a neutral periodic cell of 32 formula units, Zr30Eu2O63. Structures were searched with the learned potential PET-MAD, which also proposed the steps, and relaxed on r²SCAN+rVV10's forces at the k-point (¼, ¼, ¼). Values in r²SCAN, PBEsol and LDA are each relaxed again in that functional, on its own lattice, and HSE06's are single points on the r²SCAN+rVV10 structures. Energies, gaps and charges are taken on four k-points that include Γ, after a search for lower electronic states, which also tries spin in the main method, and in the others if the gap is narrow. A gap is between the last filled and the first empty level there, a defect's included. The smooth cutoff is centred at 570 eV, or 510 eV in HSE06. The cell's edges are free and its angles held, but for the monoclinic phase's own. The polar phase's long axis is a, its polar and spacer layers alternate along b, and its polar axis is c. Space groups are those of the pure oxides. Each phase was tested for a plateau by relaxing its atoms further, towards 0.001 eV/Å, and then its cell if they moved, and any fall of over 0.5 meV per formula unit was kept. The cations are in one fixed quasi-random arrangement. The 4f shell of Eu is held in the core. Coordinations are Hoppe's effective ones, with their weighted bond lengths. PET-MAD tried each compensating vacancy or guest anion on each site in turn, separately in each stress-free phase. The search for the tetragonal phase leans against forms in which Hf and Zr lose their eighth bond, and of two searches for a sevenfold phase, one that keeps it whole is preferred to one that half collapses. Two cells' levels are lined up by the mean electrostatic potential at their O atoms. There is no vibrational, surface or interface energy.", "known_errors": ["The checks against measurements give mean differences, for r²SCAN+rVV10 unless another method is named. Our marks were set beforehand. A value's is in brackets, and changes between compositions or stresses have to be within 50% of their size, with 80% going the right way.", "The polar phase's lattice constants, against measured ones of HfO2 with Ce, Y or Zr and of ZrO2: 0.6% off on 16 values (mark 1%). This met our marks.", "The HSE06 gap, against a film of Hf0.5Zr0.5O2: 6% too high on 1 value (mark 10%). This met our marks.", "The tetragonal phase's energy over the monoclinic's at 0 K, against the heats of that change in hot HfO2 and ZrO2: 28% too high on 2 values (mark 30%); the change is 98% off. This missed our marks.", "Whether the dopants with which one lab found a high remanent polarisation (Y, La, Sr, Ba, Nd, Sm and Er) favour polar over monoclinic HfO2, at 6.25%, more than those with a low one (Al, Ga, In, Mg, Co and Ni): 42 of 42 pairs go the right way. This met our marks. The order within either group wasn't tested.", "Which way HfO2's phases move with more Y, Sr, Ba, Mg or Ce, against experiment: 5 of 6 go the right way. This met our marks. The wrong one is Mg's.", "Other dopants weren't checked, nor the effects of vacancies or strain.", "VASP's r²SCAN+rVV10 differs by 6% on 23 energies (of 36 meV per formula unit on average).", "In undoped crystals, on 33 energies (of 47 meV per formula unit on average), the differences from the RPA are 6% for r²SCAN+rVV10, 33% for r²SCAN, 13% for PBEsol, 35% for LDA and 50% for HSE06.", "A doped cell's stress-free phases are searched twice, the second time harder. So a lower form may remain.", "Another quasi-random arrangement of the dopants changed 84 energies between phases by 24% on average, and 28 meV per formula unit at most."], "energy_over_the_polar_phase_meV_per_formula_unit": {"monoclinic (P2₁/c)": {"r²SCAN+rVV10": -20.3, "r²SCAN": -37.2, "PBEsol": -39.3, "LDA": -24.8, "HSE06": -50.9, "methods_agree_on_the_sign": "yes"}, "antipolar orthorhombic (Pbca)": {"r²SCAN+rVV10": -7.9, "r²SCAN": -3.6, "PBEsol": -5.3, "LDA": -7.5, "HSE06": -0.2, "methods_agree_on_the_sign": "too close to tell"}, "tetragonal (P4₂/nmc)": {"r²SCAN+rVV10": -2.2, "r²SCAN": 4.8, "PBEsol": -1.8, "LDA": -22.3, "HSE06": 6.2, "methods_agree_on_the_sign": "no"}}, "lowest_of_these": {"r²SCAN+rVV10": "monoclinic", "r²SCAN": "monoclinic", "PBEsol": "monoclinic", "LDA": "monoclinic", "HSE06": "monoclinic"}, "r²SCAN+rVV10_over_the_polar_phase_in_two_other_quasi_random_arrangements_searched_once_meV_per_formula_unit": [{"monoclinic": -21.6, "antipolar": -10.6, "tetragonal": -5.9}, {"monoclinic": -20.8, "antipolar": -7.3, "tetragonal": -3.8}], "changes": {"from": "ZrO2, stress-free", "the monoclinic (P2₁/c) phase's energy over the polar phase's, in meV per formula unit": {"r²SCAN+rVV10": 13.9, "r²SCAN": 13.2, "PBEsol": 13.4, "LDA": 14.7, "HSE06": 11.8, "methods_agree_on_the_sign": "yes"}, "the antipolar orthorhombic (Pbca) phase's energy over the polar phase's, in meV per formula unit": {"r²SCAN+rVV10": 5.9, "r²SCAN": 6.4, "PBEsol": 5.9, "LDA": 5.7, "HSE06": 7.2, "methods_agree_on_the_sign": "yes"}, "the tetragonal (P4₂/nmc) phase's energy over the polar phase's, in meV per formula unit": {"r²SCAN+rVV10": -29.0, "r²SCAN": -25.6, "PBEsol": -27.8, "LDA": -32.4, "HSE06": -25.5, "methods_agree_on_the_sign": "yes"}, "the polar phase's gap, in eV": {"r²SCAN+rVV10": -0.42, "r²SCAN": -0.38, "PBEsol": -0.35, "LDA": -0.35, "HSE06": -0.45, "methods_agree_on_the_sign": "yes"}, "the polar phase's last filled and first empty levels, in eV": {"HSE06": [0.01, -0.44]}}, "phases": {"polar orthorhombic (Pca2₁)": {"search": "PET-MAD relaxed 91 starts, of which 91 kept this phase, and r²SCAN+rVV10 refined 18.", "r²SCAN+rVV10": {"a_b_c_A": [5.278, 5.09, 5.127], "volume_per_cation_site_A3": 34.43, "by_element": {"Eu": {"coordination": 6.9, "bond_A": 2.335, "bader_charge_e": 2.22}, "Zr": {"coordination": 6.6, "bond_A": 2.143, "bader_charge_e": 2.69}, "O": {"coordination": 3.4, "bond_A": 2.149, "bader_charge_e": -1.35}}, "mean_anion_shifts_from_fluorite_A": {"tetragonal_along_a": 0.33, "polar_along_c": 0.258, "antipolar_along_c": 0.248}, "rms_shift_from_the_pure_phase_A": 0.13}, "r²SCAN": {"a_b_c_A": [5.294, 5.101, 5.14]}, "PBEsol": {"a_b_c_A": [5.263, 5.078, 5.114]}, "LDA": {"a_b_c_A": [5.216, 5.045, 5.075]}, "gap_eV": {"r²SCAN+rVV10": 3.98, "r²SCAN": 4.02, "PBEsol": 3.52, "LDA": 3.55, "HSE06": 5.07}, "lowest_sites_found": [{"what": "anion vacancy", "bonded_sites": ["Zr", "Zr", "Zr"], "nearest_dopant_A": 4.4}]}, "monoclinic (P2₁/c)": {"search": "PET-MAD relaxed 91 starts, of which 91 kept this phase, and r²SCAN+rVV10 refined 14.", "r²SCAN+rVV10": {"a_b_c_A": [5.334, 5.175, 5.235], "angles_deg": [90.0, 90.0, 99.1], "volume_per_cation_site_A3": 35.68, "by_element": {"Eu": {"coordination": 6.8, "bond_A": 2.308, "bader_charge_e": 2.21}, "Zr": {"coordination": 6.6, "bond_A": 2.139, "bader_charge_e": 2.68}, "O": {"coordination": 3.4, "bond_A": 2.146, "bader_charge_e": -1.34}}}, "r²SCAN": {"a_b_c_A": [5.364, 5.195, 5.234], "angles_deg": [90.0, 90.0, 99.3]}, "PBEsol": {"a_b_c_A": [5.33, 5.17, 5.219], "angles_deg": [90.0, 90.0, 99.5]}, "LDA": {"a_b_c_A": [5.277, 5.128, 5.187], "angles_deg": [90.0, 90.0, 99.4]}, "gap_eV": {"r²SCAN+rVV10": 4.11, "r²SCAN": 4.15, "PBEsol": 3.65, "LDA": 3.62, "HSE06": 5.21}, "last_filled_and_first_empty_levels'_shifts_from_the_polar_phase_eV": {"HSE06": [0.01, 0.14]}, "lowest_sites_found": [{"what": "anion vacancy", "bonded_sites": ["Zr", "Zr", "Zr"], "nearest_dopant_A": 3.6}]}, "antipolar orthorhombic (Pbca)": {"search": "PET-MAD relaxed 91 starts, of which 91 kept this phase, and r²SCAN+rVV10 refined 11.", "r²SCAN+rVV10": {"a_b_c_A": [5.278, 5.054, 5.117], "volume_per_cation_site_A3": 34.13, "by_element": {"Eu": {"coordination": 6.4, "bond_A": 2.306, "bader_charge_e": 2.2}, "Zr": {"coordination": 6.7, "bond_A": 2.148, "bader_charge_e": 2.69}, "O": {"coordination": 3.4, "bond_A": 2.151, "bader_charge_e": -1.35}}}, "r²SCAN": {"a_b_c_A": [5.288, 5.067, 5.132]}, "PBEsol": {"a_b_c_A": [5.265, 5.044, 5.105]}, "LDA": {"a_b_c_A": [5.226, 5.008, 5.064]}, "gap_eV": {"r²SCAN+rVV10": 3.83, "r²SCAN": 3.9, "PBEsol": 3.42, "LDA": 3.39, "HSE06": 4.92}, "last_filled_and_first_empty_levels'_shifts_from_the_polar_phase_eV": {"HSE06": [-0.1, -0.25]}, "lowest_sites_found": [{"what": "anion vacancy", "bonded_sites": ["Eu", "Zr", "Zr"], "nearest_dopant_A": 2.0}]}, "tetragonal (P4₂/nmc)": {"search": "PET-MAD relaxed 91 starts, of which 91 kept this phase, and r²SCAN+rVV10 refined 11.", "r²SCAN+rVV10": {"a_b_c_A": [5.189, 5.104, 5.113], "volume_per_cation_site_A3": 33.85, "by_element": {"Eu": {"coordination": 7.8, "bond_A": 2.352, "bader_charge_e": 2.23}, "Zr": {"coordination": 6.7, "bond_A": 2.158, "bader_charge_e": 2.69}, "O": {"coordination": 3.4, "bond_A": 2.168, "bader_charge_e": -1.35}}, "rms_shift_from_the_pure_phase_A": 0.13, "share_of_Hf_and_Zr_with_eight_bonds_of_those_that_vacancies_allow": 0.99}, "r²SCAN": {"a_b_c_A": [5.214, 5.115, 5.124]}, "PBEsol": {"a_b_c_A": [5.165, 5.09, 5.101]}, "LDA": {"a_b_c_A": [5.1, 5.051, 5.064]}, "gap_eV": {"r²SCAN+rVV10": 4.52, "r²SCAN": 4.53, "PBEsol": 3.96, "LDA": 3.92, "HSE06": 5.65}, "last_filled_and_first_empty_levels'_shifts_from_the_polar_phase_eV": {"HSE06": [-0.14, 0.43]}, "lowest_sites_found": [{"what": "anion vacancy", "bonded_sites": ["Zr", "Zr", "Zr", "Zr"], "nearest_dopant_A": 4.0}]}, "non-polar orthorhombic (Pbcn)": {"search": "PET-MAD relaxed 163 starts, of which 24 kept this phase, and r²SCAN+rVV10 refined 4.", "not_found": "In r²SCAN+rVV10 it relaxed to a structure nearer to the tetragonal phase. It ended 0.12 Å rms from the pure tetragonal phase, with 0 atoms over 0.7 Å from its sites, and 7% of the way to the polar phase. That end lies at +11.9 meV per formula unit from the polar phase."}}, "r²SCAN+rVV10_structure_of_the_polar_phase": {"cell_A": [[10.556, 0.0, 0.0], [0.0, 10.18, 0.0], [0.0, 0.0, 10.254]], "fractional_positions": {"Eu": "0.0062 0.0073 0.0114; 0.2372 0.5053 0.2494", "Zr": "0.0172 0.0048 0.5036; 0.0020 0.2387 0.2632; 0.9860 0.2412 0.7531; 0.0118 0.5075 0.9969; 0.0145 0.5101 0.5017; 0.9859 0.7414 0.2517; 0.9853 0.7393 0.7510; 0.2405 0.0052 0.2551; 0.2327 0.0071 0.7527; 0.2682 0.2379 0.9966; 0.2674 0.2396 0.5023; 0.2345 0.5067 0.7518; 0.2637 0.7394 0.9976; 0.2668 0.7428 0.5041; 0.5147 0.0037 0.9976; 0.5171 0.0107 0.4973; 0.4871 0.2394 0.2431; 0.4843 0.2423 0.7461; 0.5154 0.5065 0.9975; 0.5120 0.5096 0.4993; 0.4824 0.7468 0.2478; 0.4847 0.7419 0.7502; 0.7364 0.0133 0.2496; 0.7335 0.0073 0.7453; 0.7530 0.2387 0.9850; 0.7663 0.2432 0.4983; 0.7275 0.5268 0.2589; 0.7341 0.5077 0.7437; 0.7656 0.7397 0.9949; 0.7663 0.7478 0.5033", "O": "0.1463 0.1481 0.1365; 0.1218 0.1392 0.3836; 0.1353 0.1430 0.6283; 0.1189 0.1491 0.8749; 0.0461 0.4046 0.1716; 0.1670 0.3956 0.4348; 0.0643 0.4091 0.6821; 0.1810 0.4084 0.9326; 0.1225 0.6536 0.1200; 0.1112 0.6475 0.3824; 0.1369 0.6396 0.6261; 0.1157 0.6393 0.8724; 0.0699 0.9140 0.2070; 0.1896 0.9122 0.4404; 0.0667 0.9071 0.6812; 0.1865 0.9040 0.9261; 0.3881 0.0992 0.1246; 0.3716 0.1118 0.3737; 0.3863 0.1066 0.6237; 0.3671 0.1044 0.8737; 0.3414 0.3396 0.1586; 0.4255 0.3508 0.4147; 0.3178 0.3417 0.6747; 0.4327 0.3429 0.9182; 0.3931 0.6109 0.1212; 0.3718 0.6169 0.3821; 0.3854 0.6061 0.6289; 0.3650 0.6047 0.8753; 0.3162 0.8389 0.1773; 0.4332 0.8491 0.4250; 0.3191 0.8405 0.6815; 0.4347 0.8377 0.9286; 0.6338 0.1388 0.1191; 0.6205 0.1473 0.3727; 0.6360 0.1437 0.6228; 0.6115 0.1402 0.8710; 0.6062 0.3931 0.1638; 0.6773 0.4107 0.4245; 0.5670 0.4065 0.6704; 0.6783 0.4055 0.9148; 0.6322 0.6478 0.1276; 0.6169 0.6474 0.3743; 0.6341 0.6441 0.6241; 0.6143 0.6402 0.8754; 0.5714 0.9097 0.1788; 0.6851 0.9120 0.4247; 0.5681 0.9074 0.6733; 0.6822 0.9065 0.9232; 0.8721 0.1565 0.1366; 0.8715 0.1057 0.3787; 0.8862 0.1087 0.6258; 0.8553 0.1107 0.8715; 0.9179 0.3527 0.4095; 0.8191 0.3440 0.6700; 0.9234 0.3418 0.9292; 0.8742 0.6008 0.1276; 0.8642 0.6141 0.3778; 0.8841 0.6083 0.6251; 0.8624 0.5994 0.8734; 0.8281 0.8570 0.1650; 0.9327 0.8418 0.4321; 0.8180 0.8426 0.6767; 0.9286 0.8263 0.9220"}}, "run_times": ["one phase's search with PET-MAD, and its r²SCAN+rVV10 relaxations in our DFT code, 20 runs (95 atoms): 508 to 3,488 s each on 8 vCPUs (AMD EPYC, AMD EPYC 9755, Intel Xeon).", "tighter r²SCAN+rVV10 relaxations of the phases in our DFT code, 12 runs (95 atoms): 48 to 119 s each on 8 vCPUs (AMD EPYC 9755).", "r²SCAN+rVV10 single points in our DFT code, with a search for lower electronic states and Bader charges (95 atoms): 1,764 s on 8 vCPUs (AMD EPYC 9755).", "the phases, bands and saddle relaxed again in r²SCAN, in our DFT code, with steps from PET-MAD (95 atoms): 2,241 s on 8 vCPUs (AMD EPYC 9755).", "tighter r²SCAN relaxations of the phases in our DFT code (95 atoms): 245 s on 8 vCPUs (AMD EPYC 9755).", "r²SCAN single points in our DFT code, with a search for lower electronic states (95 atoms): 673 s on 8 vCPUs (AMD EPYC 9755).", "the phases, bands and saddle relaxed again in PBEsol, in our DFT code, with steps from PET-MAD (95 atoms): 971 s on 8 vCPUs (AMD EPYC 9755).", "tighter PBEsol relaxations of the phases in our DFT code (95 atoms): 187 s on 8 vCPUs (AMD EPYC 9755).", "PBEsol single points in our DFT code, with a search for lower electronic states (95 atoms): 518 s on 8 vCPUs (AMD EPYC 9755).", "the phases, bands and saddle relaxed again in LDA, in our DFT code, with steps from PET-MAD (95 atoms): 1,295 s on 8 vCPUs (AMD EPYC 9755).", "tighter LDA relaxations of the phases in our DFT code (95 atoms): 199 s on 8 vCPUs (AMD EPYC 9755).", "LDA single points in our DFT code, with a search for lower electronic states (95 atoms): 503 s on 8 vCPUs (AMD EPYC 9755).", "HSE06 single points in our DFT code, with a search for lower electronic states (95 atoms): 58 s on one H100.", "r²SCAN+rVV10 single points in our DFT code, with a search for lower electronic states, 2 runs (95 atoms): 247 to 272 s each on 8 vCPUs (AMD EPYC 9755)."]}